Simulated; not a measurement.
{"formula": "CaCuN", "space_group": "P4_2/mmc", "property": "Seebeck coefficient against doping and temperature", "of": {"carriers": "holes"}, "method": {"name": "Boltzmann equation at a constant relaxation time, on HSE06's bands with spin–orbit coupling", "program": "The DFT code and BoltzTraP2 26.3.1", "known_error": "In our tests on 16 doped crystals with gaps under 1 eV in r²SCAN, it missed 66 measured coefficients by 20 μV/K in the median, and nine in ten by under 70. Our tests had bands that were fitted to HSE06's levels at fewer k-points."}, "notes": ["Each mass is that of one parabolic band with as many holes and the same conductivity or Seebeck coefficient.", "While one sign of carrier conducts, the coefficient depends on how the relaxation time changes with energy, and not on its length. The second set of values has scattering in proportion to the density of states, which in doped crystals missed measurements by more, nearly always falling short, and sometimes had the wrong sign.", "Doping only moves the Fermi level in the static crystal's bands, which is crude at 10²¹ per cm³. Phonon drag and polarons are left out, and whether the crystal can be so doped or so heated isn't calculated."], "caution": "Some of these results are doubtful; see the notes after them.", "structure": {"cell": {"a": 3.667, "c": 6.755}, "sites": [["Ca", "2e", 0, 0, 0.25], ["Cu", "2b", 0.5, 0.5, 0], ["N", "2c", 0, 0.5, 0]], "relaxed_in": "r²SCAN", "starting_structure": "a calculated one from the Alexandria database"}, "values": {"net_doping_per_cm3": [1e+18, 1e+19, 1e+20, 1e+21], "seebeck_coefficient_microvolt_per_K": {"300 K": [725, 526, 330, 151], "600 K": [808, 610, 412, 219], "900 K": [805, 651, 454, 257]}, "seebeck_coefficient_with_scattering_by_density_of_states_microvolt_per_K": {"300 K": [674, 476, 280, 112], "600 K": [771, 572, 375, 189], "900 K": [470, 622, 428, 236]}, "seebeck_coefficient_by_axis_microvolt_per_K": {"a": {"300 K": [724, 526, 330, 150], "600 K": [808, 609, 411, 218], "900 K": [806, 650, 452, 256]}, "c": {"300 K": [801, 604, 418, 272], "600 K": [932, 734, 535, 331], "900 K": [751, 735, 538, 333]}}, "conductivity_over_relaxation_time_1e18_per_ohm_m_s": {"300 K": [0.019, 0.19, 1.9, 19], "600 K": [0.018, 0.18, 1.8, 18], "900 K": [0.018, 0.17, 1.7, 17]}, "conductivity_over_relaxation_time_by_axis_1e18_per_ohm_m_s": {"a": {"300 K": [0.029, 0.29, 2.9, 28], "600 K": [0.027, 0.27, 2.7, 27], "900 K": [0.026, 0.26, 2.6, 25]}, "c": {"300 K": [0.00016, 0.0016, 0.016, 0.2], "600 K": [0.00039, 0.0039, 0.04, 0.47], "900 K": [0.00067, 0.0061, 0.061, 0.67]}}, "undoped_seebeck_coefficient_microvolt_per_K": {"900 K": -447}, "undoped_seebeck_coefficient_with_scattering_by_density_of_states_microvolt_per_K": {"900 K": -785}, "undoped_seebeck_coefficient_by_axis_microvolt_per_K": {"a": {"900 K": -434}, "c": {"900 K": -764}}, "undoped_conductivity_over_relaxation_time_1e18_per_ohm_m_s": {"900 K": 0.0064}, "undoped_conductivity_over_relaxation_time_by_axis_1e18_per_ohm_m_s": {"a": {"900 K": 0.0092}, "c": {"900 K": 0.00079}}, "undoped_carriers_of_each_sign_per_cm3": {"900 K": 8.2e+16}, "fermi_level_below_the_valence_band_top_eV": {"300 K": [-0.15, -0.09, -0.03, 0.05], "600 K": [-0.36, -0.24, -0.12, 0.01], "900 K": [-0.59, -0.41, -0.23, -0.04]}, "conductivity_mass_in_electron_masses": {"300 K": [1.4, 1.4, 1.5, 1.5], "600 K": [1.5, 1.5, 1.5, 1.6], "900 K": [1.6, 1.6, 1.6, 1.7]}, "seebeck_mass_in_electron_masses": {"300 K": [6.0, 6.0, 6.0, 6.2], "600 K": [5.7, 5.7, 5.7, 5.6], "900 K": [5.3, 5.3, 5.3, 5.2]}, "highest_power_factor_over_relaxation_time_1e10_W_per_m_K2_s": {"300 K": 43, "600 K": 86, "900 K": 110}, "doping_at_that_power_factor_per_cm3": {"300 K": 1e+21, "600 K": 1e+21, "900 K": 1e+21}, "seebeck_coefficient_at_that_power_factor_microvolt_per_K": {"300 K": 151, "600 K": 219, "900 K": 257}, "gap_of_these_bands_eV": 1.37}, "ground_state": {"method": "r²SCAN", "program": "dft", "energy_above_hull_meV_per_atom": 0, "magnetic_order": "none"}, "notes_on_the_results": {"notes": ["HSE06's levels were calculated at every k-point. A rough fit to them, from r²SCAN's bands, served only to choose the first of those k-points.", "The bands have a gap of 1.37 eV, against a gap of 0.47 eV in r²SCAN with spin–orbit coupling.", "Within 0.3 eV of their top, the valence bands have maxima at R (2 valleys), at M (one valley, shared by 2 bands, 0.04 eV lower) and at M (one valley, 0.09 eV lower). Valleys with a barrier of under 15 meV between them count as one. Where two bands cross, the interpolation can make the crossing look like a valley.", "The sums count the calculated bands' states within 1.2 eV of the band edges, with BoltzTraP2's limit on the Fermi function's argument (fd._FD_XMAX) set to 60. For the second set, our script finds the mean squared velocity at each energy in bins of 0.005 meV, on up to eight randomly shifted k-meshes.", "BoltzTraP2 interpolated the bands from 407 k-points that symmetry leaves distinct, and misses further points near the edges by about 1 meV. As a check, the sums were repeated with those further points in the interpolation, with other random shifts. That changes the given tables of Seebeck coefficients and conductivities by 1% or less, with a coefficient's size taken as at least 86 μV/K and at most 500.", "The undoped crystal's own electrons and holes change the coefficient by 10 μV/K or more up to 10¹⁸ per cm³ at 900 K, and the second set's often at heavier doping and lower temperature too. Those values hang on the gap, and on giving electrons and holes the same relaxation time.", "The undoped values hang on the gap, and the coefficient above all on the assumption that electrons and holes have the same relaxation time. At 900 K they hold only for a perfect crystal, since a real one's defects can outnumber so few carriers. At 300 and 600 K so few carriers cross the gap that they aren't given.", "The values without an axis are for grains of all orientations side by side. It can conduct under 5% as well along c as it does at best, so the coefficient there is of little use, and a few carriers of the other sign can set it.", "The highest power factor is sought among the dopings of 10¹⁷ to 10²¹ per cm³ that give the coefficient the carriers' own sign, and leave the Fermi level within 0.5 eV of the gap. At 300, 600 and 900 K it is still rising at one of those limits.", "The remaining notes are on the crystal's structure and ground state.", "In r²SCAN, a gap as narrow as this crystal's is often half the real one, or less."]}, "run_times": {"this_property": ["r²SCAN+SOC single point with band energies, 4 runs (6 atoms, 192 k-points): from 10 s (bands at 50 k-points) to 15 s (bands at 125 k-points) on 16 vCPUs (AMD EPYC), summing to 50 s.", "r²SCAN+SOC single point with band energies, 4 runs (6 atoms, 192 k-points): from 11 s (bands at 8 k-points) to 14 s (bands at 20 k-points) on 4 vCPUs (AMD EPYC), summing to 51 s.", "Gaussian-process model of a hybrid's correction to the bands, 4 runs: 1 to 2 s each on 4 vCPUs (AMD EPYC), summing to 6 s.", "HSE06+SOC single point with band energies, 3 runs (6 atoms, 75 k-points, light settings): from 29 s (bands at 21 k-points) to 34 s (bands at 17 k-points) on 16 vCPUs (AMD EPYC), summing to 96 s.", "HSE06+SOC single point with band energies, 4 runs (6 atoms, 75 k-points, light settings): from 91 s (bands at 10 k-points) to 6.1 min (bands at 150 k-points) on 16 vCPUs (Intel Xeon), summing to 18 min.", "BoltzTraP2, band interpolation and Boltzmann transport, 2 runs (6 atoms, 8 bands): 21 s (407 irreducible k-points) and 22 s (439 irreducible k-points) on 4 vCPUs (AMD EPYC).", "BoltzTraP2, band interpolation and search for valleys (6 atoms, 8 bands, 407 irreducible k-points): 14 s on 4 vCPUs (AMD EPYC).", "Together these used 5.6 vCPU-hours."]}}